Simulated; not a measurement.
{"formula": "Rb3CaHg2F9", "space_group": "P-3m1", "property": "spin–orbit splittings at the band edges", "method": {"name": "r²SCAN with spin–orbit coupling", "program": "dft", "known_error": "In our tests on 11 semiconductors with no atom heavier than tellurium, r²SCAN's split-off energies were typically 5% under the measured ones (in Carrier and Wei, arXiv:cond-mat/0403409), while its gaps are usually too narrow, and its spin splittings have had only one test against measurement (Sakano et al., arXiv:1205.3005)."}, "notes": ["The bands, and so the gap, were made self-consistent with spin–orbit coupling, with no atom moved.", "The crystal has an inversion, which with time reversal keeps every level twofold, so no band's spins are split.", "The remaining notes are on the crystal's structure and ground state.", "The gap of a halide in r²SCAN is typically 25 to 35% too narrow, by our tests.", "With spin–orbit coupling a gap in r²SCAN is usually too narrow, so it needn't be nearer the real one than the gap without."], "values": {"r²SCAN_gap_without_the_coupling_eV": 2.69, "r²SCAN_gap_with_the_coupling_eV": 2.57, "valence_top_at": "L", "conduction_bottom_at": "Γ", "valence_spin_splitting_meV": 0, "valence_spin_splitting_coefficient_α_eV_Å": 0, "conduction_spin_splitting_meV": 0, "conduction_spin_splitting_coefficient_α_eV_Å": 0}, "structure": {"cell": {"a": 6.377, "c": 7.811}, "sites": [["Rb", "1a", 0, 0, 0], ["Rb", "2d", "1/3", "2/3", 0.3217], ["Ca", "1b", 0, 0, 0.5], ["Hg", "2d", "1/3", "2/3", 0.8271], ["F", "3e", 0.5, 0, 0], ["F", "6i", 0.163, 0.837, 0.6644]], "relaxed_in": "r²SCAN", "starting_structure": "a calculated one from the Alexandria database"}, "ground_state": {"method": "r²SCAN", "program": "dft", "energy_above_hull_meV_per_atom": 8, "magnetic_order": "none"}, "notes_on_the_results": {"notes": ["Without the coupling, neither edge is a threefold level that lies clear of the other bands, so no split-off energy is given."]}, "run_times": {"this_property": ["r²SCAN+SOC single point with band energies (15 atoms, 36 k-points, with a search for the band edges over many further k-points): 16 s on 16 vCPUs (Intel Xeon)."]}}